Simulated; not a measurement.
{"formula": "Ta5Nb2V", "space_group": "Pbam", "property": "relaxed structure and formation energy", "method": {"name": "r²SCAN", "program": "dft", "known_error": "On magnetic metals in our tests, it missed measured formation enthalpies by 0.08 eV per atom and volumes by 2% on average. Its competing phases and elements may have used any of our builds. Put on one zero, their energies agreed within 0.13 meV per atom in nine of ten, but about one magnetic run in fifty ended in another state."}, "notes": ["A learned potential took the relaxation's first steps, and DFT finished it. No distortion of lower symmetry was looked for, except any that an order of spins or orbitals brings, so the crystal may be unstable against one.", "The values with spin–orbit coupling rest on a further run, with no atom moved and the spins started along c. All the others leave it out.", "The hull is built from a list of measured and predicted phases of these elements, in the same method. Most of those were relaxed by a learned potential and then loosely by DFT, which in a few left the potential's cell as it was.", "In our tests the cohesive energies of 22 transition metals missed by 0.4 eV per atom on average, and a compound carries its elements' errors in proportion.", "The states at the Fermi level are averaged over about 0.1 eV.", "A label such as Ta1 counts that element's sites, in the structure's order.", "The formation energy is relative to bcc Ta, bcc Nb and bcc V.", "Our list of phases has no other structure of this formula, so none was compared.", "A non-collinear magnetic order, of which none was calculated, may be lower.", "r²SCAN can give a metal moments that are too large, or that the real one lacks, and can choose the wrong order."], "structure": {"cell": {"a": 6.559, "b": 13.116, "c": 3.283}, "sites": [["Ta", "2a", 0, 0, 0], ["Ta", "4g", 0.005, 0.25, 0], ["Ta", "4h", 0.2422, 0.6227, 0.5], ["Nb", "4h", 0.2497, 0.3763, 0.5], ["V", "2c", 0, 0.5, 0]], "relaxed_in": "r²SCAN", "before_relaxation": {"source": "a calculated one from the Alexandria database", "space_group": "Pbam", "cell": {"a": 6.582, "b": 13.122, "c": 3.288}, "sites": [["Ta", "2a", 0, 0, 0], ["Ta", "4g", 0.0037, 0.249, 0], ["Ta", "4h", 0.2395, 0.6215, 0.5], ["Nb", "4h", 0.2451, 0.3778, 0.5], ["V", "2c", 0, 0.5, 0]]}}, "values": {"formation_energy_eV_per_atom": 0.015, "energy_above_hull_meV_per_atom": 47, "cohesive_energy_eV_per_atom": 7.15, "band_gap_eV": 0.0, "states_at_fermi_level_per_eV_per_atom": 1.16, "unenhanced_sommerfeld_coefficient_mJ_per_K2_per_mol_of_atoms": 2.74, "density_g_per_cm3": 13.42, "volume_Å3_per_atom": 17.65, "magnetic_order": "antiferromagnetic", "kind_of_order_is_decided_in_this_method": true, "net_moment_μB_per_formula_unit": 0.0, "formation_energy_with_spin_orbit_eV_per_atom": 0.012, "band_gap_with_spin_orbit_eV": 0.0, "states_at_fermi_level_with_spin_orbit_per_eV_per_atom": 1.18, "dimensions_of_bonding": 3, "is_polar": false, "nearest_neighbours_Å": {"Ta–V": 2.79, "Nb–V": 2.83, "Ta–Nb": 2.83}, "neighbours": {"Ta1": "4 Nb at 2.83 Å, 8 Ta (4 at 2.85 and 4 at 3.28 Å) and 2 V at 3.28 Å", "Ta2": "4 Nb (2 at 2.83 and 2 at 2.87 Å), 9 Ta (2 at 2.85, 2 at 2.87 and 5 at 3.28 Å) and 1 V at 3.28 Å", "Ta3": "2 V at 2.79 Å, 8 Ta (4 at 2.85, 2 at 2.87 and 2 at 3.28 Å) and 4 Nb (2 at 3.23 and 2 at 3.33 Å)", "Nb": "2 V at 2.83 Å, 10 Ta (6 at 2.83 to 2.87 and 4 at 3.23 to 3.33 Å) and 2 Nb at 3.28 Å", "V": "8 Ta (4 at 2.79 and 4 at 3.28 Å), 4 Nb at 2.83 Å and 2 V at 3.28 Å"}, "lowest_mixture_of_other_formulas": [{"formula": "Ta2Nb3", "space_group": "C2/m", "share_of_atoms": 0.417, "formation_energy_eV_per_atom": -0.005, "structure_is_by_analogy": true}, {"formula": "Ta", "space_group": "P-42_1m", "share_of_atoms": 0.396, "formation_energy_eV_per_atom": -0.01, "lies_below_the_elements_reference": true, "structure_is_from": "the Materials Project"}, {"formula": "TaV2", "space_group": "P6_3/mmc", "share_of_atoms": 0.188, "formation_energy_eV_per_atom": -0.136, "structure_is_by_analogy": true}], "energy_above_that_mixture_meV_per_atom": 47}, "notes_on_the_results": {"notes": ["The TaV₂ in the mixture lies 15 meV per atom below a measured form, which is in space group Fd-3m (COD 1527465)."]}, "run_times": {"relaxation_and_ground_state": ["The learned potential PET-OMat, first guess at the structure, which DFT may not use (16 atoms): 7 s on 4 vCPUs (Intel Xeon).", "r²SCAN single point, 2 runs (16 atoms): 20 s (112 k-points, light settings) and 51 s (36 k-points, spin-polarised) on 4 vCPUs (Intel Xeon).", "r²SCAN single point, 16 runs (spin-polarised): from 8 s (16 atoms, 112 k-points, light settings) to 73 s (32 atoms, 180 k-points) on 16 vCPUs, summing to 9.3 min.", "r²SCAN relaxation, 5 runs (spin-polarised): from 23 s (16 atoms, 324 k-points, 4 steps) to 3.4 min (32 atoms, 80 k-points, 5 steps) on 16 vCPUs, summing to 6.7 min.", "r²SCAN single point with band energies (32 atoms, 180 k-points, bands at 78 k-points, spin-polarised): 1.9 min on 16 vCPUs (AMD EPYC).", "r²SCAN single point with density of states (32 atoms, 75 k-points, 600-point k-mesh for the density of states, spin-polarised): 82 s on 16 vCPUs (AMD EPYC).", "r²SCAN+SOC single point with density of states (32 atoms, 75 k-points, 600-point k-mesh for the density of states): 3.7 min on 16 vCPUs (AMD EPYC).", "Together these used 6.2 vCPU-hours."]}}